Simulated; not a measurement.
{"formula": "Mg2Sn3O8", "space_group": "P6_3mc", "property": "infrared spectrum", "method": {"name": "r²SCAN, from the harmonic vibrations at Γ and the Born charges", "program": "dft", "known_error": "In our tests of r²SCAN on 200 measured infrared and Raman lines of 41 crystals, half of the frequencies were within 1.6% and nine in ten within 7%, soft ones worst, but no intensity was compared with a measurement."}, "notes": ["By symmetry, the optical modes are 13E2, seen in Raman spectra alone; 9A1 + 12E1, seen in both Raman and infrared spectra; and 3A2 + 10B1 + 3B2, seen in neither.", "Only a few kinds of bond are examined in naming a mode's motion, so it may also stretch others.", "The lines are at their harmonic, transverse frequencies. Stability away from Γ wasn't calculated. Intensities are areas, averaged over directions and for a mole of the formula as it's written. A relative one has the largest as 100, and is null where symmetry forbids the line. Brackets give the direction of the field that is absorbed. Only the main shares of the kinetic energy are given.", "The values leave out spin–orbit coupling.", "The remaining notes are on the crystal's structure and ground state.", "The gap in r²SCAN is typically 20 to 30% too narrow, by our tests."], "caution": "The crystal's structure or ground state is in some doubt; see the notes after the results.", "structure": {"cell": {"a": 6.245, "c": 9.33}, "sites": [["Mg", "2b", "1/3", "2/3", 0], ["Mg", "2b", "1/3", "2/3", 0.3733], ["Sn", "6c", 0.1644, 0.8356, 0.6597], ["O", "2a", 0, 0, 0.0455], ["O", "2b", "1/3", "2/3", 0.7798], ["O", "6c", 0.1692, 0.8308, 0.2618], ["O", "6c", 0.4817, 0.5183, 0.5326]], "relaxed_in": "r²SCAN", "starting_structure": "a calculated one from the Materials Project"}, "values": {"infrared_active_lines": 21, "strongest_line_cm-1": 446, "its_intensity_km_per_mol": 2864, "total_intensity_km_per_mol": 7897, "highest_polar_longitudinal_frequency_cm-1": 683, "lines": [{"frequency_cm-1": 76, "symmetry": "E2", "relative_intensity": null, "raman_active": true, "kinetic_energy": "Sn 77%, O 19%"}, {"frequency_cm-1": 109, "symmetry": "B1", "relative_intensity": null, "raman_active": false, "kinetic_energy": "Sn 76%, O 19%"}, {"frequency_cm-1": 116, "symmetry": "A2", "relative_intensity": null, "raman_active": false, "kinetic_energy": "Sn 90%"}, {"frequency_cm-1": 119, "symmetry": "E1 (⊥ c)", "relative_intensity": 0, "raman_active": true, "kinetic_energy": "Sn 90%"}, {"frequency_cm-1": 121, "symmetry": "B2", "relative_intensity": null, "raman_active": false, "kinetic_energy": "Sn 91%"}, {"frequency_cm-1": 125, "symmetry": "E2", "relative_intensity": null, "raman_active": true, "kinetic_energy": "Sn 89%"}, {"frequency_cm-1": 182, "symmetry": "E2", "relative_intensity": null, "raman_active": true, "kinetic_energy": "O 71%, Mg 28%"}, {"frequency_cm-1": 200, "symmetry": "E1 (⊥ c)", "relative_intensity": 0, "raman_active": true, "kinetic_energy": "O 44%, Sn 32%, Mg 25%"}, {"frequency_cm-1": 202, "symmetry": "E2", "relative_intensity": null, "raman_active": true, "kinetic_energy": "Sn 68%, Mg 22%"}, {"frequency_cm-1": 203, "symmetry": "A1 (∥ c)", "relative_intensity": 10, "raman_active": true, "kinetic_energy": "Mg 55%, O 35%"}, {"frequency_cm-1": 210, "symmetry": "E1 (⊥ c)", "relative_intensity": 4, "raman_active": true, "kinetic_energy": "O 49%, Sn 35%, Mg 17%"}, {"frequency_cm-1": 246, "symmetry": "B1", "relative_intensity": null, "raman_active": false, "kinetic_energy": "Mg 87%"}, {"frequency_cm-1": 279, "symmetry": "E2", "relative_intensity": null, "raman_active": true, "kinetic_energy": "Mg 47%, O 45%"}, {"frequency_cm-1": 287, "symmetry": "B1", "relative_intensity": null, "raman_active": false, "kinetic_energy": "O 59%, Sn 40%"}, {"frequency_cm-1": 306, "symmetry": "A1 (∥ c)", "relative_intensity": 13, "raman_active": true, "kinetic_energy": "Mg 54%, Sn 36%"}, {"frequency_cm-1": 306, "symmetry": "E1 (⊥ c)", "relative_intensity": 0, "raman_active": true, "kinetic_energy": "Mg 48%, Sn 40%"}, {"frequency_cm-1": 326, "symmetry": "E1 (⊥ c)", "relative_intensity": 13, "raman_active": true, "kinetic_energy": "Mg 52%, O 44%", "motion": "stretches Mg–O"}, {"frequency_cm-1": 326, "symmetry": "A1 (∥ c)", "relative_intensity": 4, "raman_active": true, "kinetic_energy": "O 45%, Mg 40%, Sn 15%"}, {"frequency_cm-1": 328, "symmetry": "B1", "relative_intensity": null, "raman_active": false, "kinetic_energy": "Mg 57%, O 25%, Sn 17%"}, {"frequency_cm-1": 347, "symmetry": "E2", "relative_intensity": null, "raman_active": true, "kinetic_energy": "Mg 48%, O 28%, Sn 24%", "motion": "stretches Mg–O"}, {"frequency_cm-1": 379, "symmetry": "A1 (∥ c)", "relative_intensity": 0, "raman_active": true, "kinetic_energy": "Sn 43%, Mg 34%, O 23%"}, {"frequency_cm-1": 381, "symmetry": "B2", "relative_intensity": null, "raman_active": false, "kinetic_energy": "O 100%", "motion": "stretches Sn–O"}, {"frequency_cm-1": 384, "symmetry": "B1", "relative_intensity": null, "raman_active": false, "kinetic_energy": "Sn 39%, O 32%, Mg 30%"}, {"frequency_cm-1": 386, "symmetry": "E1 (⊥ c)", "relative_intensity": 1, "raman_active": true, "kinetic_energy": "O 90%", "motion": "stretches Sn–O"}, {"frequency_cm-1": 403, "symmetry": "E2", "relative_intensity": null, "raman_active": true, "kinetic_energy": "O 92%", "motion": "stretches Sn–O"}, {"frequency_cm-1": 404, "symmetry": "A2", "relative_intensity": null, "raman_active": false, "kinetic_energy": "O 100%", "motion": "stretches Sn–O"}, {"frequency_cm-1": 411, "symmetry": "E1 (⊥ c)", "relative_intensity": 64, "raman_active": true, "kinetic_energy": "O 65%, Mg 29%", "motion": "stretches Mg–O and Sn–O"}, {"frequency_cm-1": 415, "symmetry": "E2", "relative_intensity": null, "raman_active": true, "kinetic_energy": "O 70%, Mg 27%"}, {"frequency_cm-1": 446, "symmetry": "E1 (⊥ c)", "relative_intensity": 100, "raman_active": true, "kinetic_energy": "O 87%", "motion": "stretches Sn–O"}, {"frequency_cm-1": 456, "symmetry": "A1 (∥ c)", "relative_intensity": 18, "raman_active": true, "kinetic_energy": "O 86%", "motion": "stretches Sn–O"}, {"frequency_cm-1": 464, "symmetry": "E2", "relative_intensity": null, "raman_active": true, "kinetic_energy": "O 85%", "motion": "stretches Sn–O"}, {"frequency_cm-1": 477, "symmetry": "B1", "relative_intensity": null, "raman_active": false, "kinetic_energy": "O 91%"}, {"frequency_cm-1": 487, "symmetry": "E2", "relative_intensity": null, "raman_active": true, "kinetic_energy": "O 88%", "motion": "stretches Sn–O and Mg–O"}, {"frequency_cm-1": 495, "symmetry": "A1 (∥ c)", "relative_intensity": 4, "raman_active": true, "kinetic_energy": "O 95%"}, {"frequency_cm-1": 505, "symmetry": "E1 (⊥ c)", "relative_intensity": 0, "raman_active": true, "kinetic_energy": "O 90%", "motion": "stretches Sn–O and Mg–O"}, {"frequency_cm-1": 511, "symmetry": "A2", "relative_intensity": null, "raman_active": false, "kinetic_energy": "O 90%", "motion": "stretches Sn–O"}, {"frequency_cm-1": 516, "symmetry": "A1 (∥ c)", "relative_intensity": 12, "raman_active": true, "kinetic_energy": "O 86%", "motion": "stretches Sn–O"}, {"frequency_cm-1": 521, "symmetry": "B2", "relative_intensity": null, "raman_active": false, "kinetic_energy": "O 91%", "motion": "stretches Sn–O"}, {"frequency_cm-1": 538, "symmetry": "B1", "relative_intensity": null, "raman_active": false, "kinetic_energy": "O 92%", "motion": "stretches Mg–O"}, {"frequency_cm-1": 544, "symmetry": "E2", "relative_intensity": null, "raman_active": true, "kinetic_energy": "O 91%", "motion": "stretches Sn–O"}, {"frequency_cm-1": 544, "symmetry": "E1 (⊥ c)", "relative_intensity": 4, "raman_active": true, "kinetic_energy": "O 96%", "motion": "stretches Sn–O"}, {"frequency_cm-1": 568, "symmetry": "E2", "relative_intensity": null, "raman_active": true, "kinetic_energy": "O 95%", "motion": "stretches Sn–O"}, {"frequency_cm-1": 569, "symmetry": "B1", "relative_intensity": null, "raman_active": false, "kinetic_energy": "O 92%", "motion": "stretches Sn–O"}, {"frequency_cm-1": 573, "symmetry": "E1 (⊥ c)", "relative_intensity": 19, "raman_active": true, "kinetic_energy": "O 93%", "motion": "stretches Sn–O"}, {"frequency_cm-1": 619, "symmetry": "E1 (⊥ c)", "relative_intensity": 0, "raman_active": true, "kinetic_energy": "O 98%", "motion": "stretches Sn–O"}, {"frequency_cm-1": 620, "symmetry": "A1 (∥ c)", "relative_intensity": 2, "raman_active": true, "kinetic_energy": "O 99%", "motion": "stretches Sn–O and Mg–O"}, {"frequency_cm-1": 623, "symmetry": "E2", "relative_intensity": null, "raman_active": true, "kinetic_energy": "O 97%", "motion": "stretches Sn–O"}, {"frequency_cm-1": 627, "symmetry": "B1", "relative_intensity": null, "raman_active": false, "kinetic_energy": "O 91%", "motion": "stretches Sn–O and Mg–O"}, {"frequency_cm-1": 641, "symmetry": "A1 (∥ c)", "relative_intensity": 6, "raman_active": true, "kinetic_energy": "O 99%", "motion": "stretches Sn–O and Mg–O"}, {"frequency_cm-1": 675, "symmetry": "B1", "relative_intensity": null, "raman_active": false, "kinetic_energy": "O 90%", "motion": "stretches Sn–O and Mg–O"}]}, "ground_state": {"method": "r²SCAN", "program": "dft", "energy_above_hull_meV_per_atom": 67, "magnetic_order": "none"}, "notes_on_the_results": {"notes": ["The Born charges, as means over directions and each element's atoms, are 2.19 for Mg, 3.70 for Sn and −1.94 for O. A line's dipole needn't follow from the mean Born charges, since their principal values run from 2.59 to 4.71 for Sn and from −2.28 to −1.27 for O.", "The remaining notes are on the crystal's structure and ground state.", "Learned potentials relaxed some other structures of this formula and put them higher, and DFT didn't calculate them, so one may still be lower."]}, "run_times": {"this_property": ["r²SCAN DFPT Γ-point phonons, permittivity and Born charges with their ground state (26 atoms, 75 k-points, further k-points of its own for the field's response): 1.7 min on 16 vCPUs (AMD EPYC)."]}}